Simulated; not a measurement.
{"formula": "GaSbO4", "space_group": "Cmmm", "property": "refractive index and optical absorption", "method": {"name": "r²SCAN by independent particles, moved to HSE06's gap, without excitons, local fields, phonons or spin–orbit coupling", "program": "dft", "known_error": "In our tests on 54 crystals with direct gaps over 1.2 eV, it missed the refractive index measured below the gap by 3% on average, while Abbe numbers were about a quarter too high, and absorption near the edge was often only half the measured."}, "notes": ["If p, d or f levels of Sb form a band edge, spin–orbit coupling mixes them, which can brighten a weak or forbidden transition, though not one that parity forbids, and can shrink the spread between polarisations.", "The onsets share the error of HSE06's gap. In our tests on 31 oxides and halides of Zn, Cd, Ga, In, Ge, Sn or Sb, HSE06's gap was nearly always narrower than the measured one, by 0.55 eV on average.", "The remaining notes are on the crystal's structure and ground state.", "The gap in r²SCAN is typically 20 to 30% too narrow, by our tests."], "values": {"refractive_index_at_long_wavelengths": 1.94, "electronic_permittivity": 3.76, "refractive_index_at_589_nm": 1.97, "refractive_index_at_589_nm_by_polarisation": {"along a": 1.98, "along b": 1.93, "along c": 2.01}, "birefringence_at_long_wavelengths": 0.091, "birefringence_at_589_nm": 0.087, "abbe_number": 36, "onset_of_direct_absorption_at_1_per_μm_eV": 3.8, "onset_above_band_gap_eV": 0.75, "onset_of_direct_absorption_at_10_per_μm_eV": 5.02, "direct_absorption_at_589_nm_per_μm": 0, "efficiency_of_an_ideal_solar_cell_0.5_μm_thick_by_direct_absorption_percent": 0.3}, "structure": {"cell": {"a": 6.38, "b": 6.614, "c": 3.063}, "sites": [["Ga", "2a", 0, 0, 0], ["Sb", "2c", 0.5, 0, 0.5], ["O", "4h", 0.1935, 0, 0.5], ["O", "4i", 0, 0.3052, 0]], "relaxed_in": "r²SCAN", "starting_structure": "a calculated one from the Materials Project"}, "ground_state": {"method": "r²SCAN", "program": "dft", "energy_above_hull_meV_per_atom": 0, "magnetic_order": "none"}, "notes_on_the_results": {"notes": ["Every transition is moved up by 1.12 eV, which makes the least direct gap 3.05 eV, as in HSE06. That is also its band gap.", "The transition across r²SCAN's least direct gap, at Γ, is forbidden or nearly so: its Kane energy 2|p|²/m is under 0.01 eV. The first transition at that point whose mean Kane energy is 1 eV or more lies 0.68 eV higher.", "Direct absorption that is under 1 per μm, but can still matter in a thick piece, begins at the least direct gap of 3.05 eV.", "Some polarisation reaches 1 per μm at 3.74 eV, and at 4.52 eV all of them do, a spread of 0.77 eV. By axis, it is first reached at 3.99 eV along a, 3.74 eV along b and 4.52 eV along c.", "Up to 10 eV, the mean ε₂, smoothed, has a peak of 4.9 at 9.6 eV.", "Sunlight (AM1.5G) offers 1.6 mA/cm² above the band gap of 3.05 eV, of which a film 500 nm thick on a mirror, with no reflection at its front, absorbs 0.1. With only the radiative loss of a perfect absorber with that gap, a film's efficiency would be 0.3%."]}, "run_times": {"this_property": ["HSE06 single point (6 atoms, 128 k-points): 7 s on 16 vCPUs (Intel Xeon).", "r²SCAN single point with independent-particle optics, 2 runs (6 atoms, 252 k-points): 6 s (1 k-point for the optics, 9 empty bands) and 1.7 min (17 empty bands) on 4 vCPUs (AMD EPYC).", "Together these used 9.1 vCPU-minutes."]}}